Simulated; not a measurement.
{"formula": "KNpCl6", "space_group": "R-3", "property": "altermagnetism and spin splitting", "method": {"name": "r²SCAN+rVV10", "program": "dft", "known_error": "Its classing of a given order agreed with a second analysis for all 137 antiferromagnets in our tests, so it is as sure as the calculated order and structure."}, "notes": ["These values belong to the calculated collinear order, which may well not be the real one, and another order would have others.", "The values leave out spin–orbit coupling.", "The remaining notes are on the crystal's structure and ground state.", "A partly filled 5f shell has several states in r²SCAN, and a calculation can end in one that is up to 0.1 eV per atom above the lowest, with another gap and another ranking of the magnetic orders.", "The moments on neptunium are the spins alone, without the orbital moment, which opposes the spin and is usually as large or larger. The real moments on neptunium, and their order, may be quite different, or they may vanish.", "r²SCAN puts the filled 5f levels of neptunium too high and the empty ones too low, so the real gap may be much wider than r²SCAN's, as it was by 1.5 to 2 eV in our tests of three dioxides.", "With spin–orbit coupling a gap in r²SCAN+rVV10 is usually too narrow, so it needn't be nearer the real one than the gap without.", "r²SCAN+rVV10 can choose the wrong magnetic order, or give one to a crystal that really has none."], "caution": "The crystal's structure or ground state is in some doubt; see the notes after the results.", "structure": {"cell": {"a": 9.496, "c": 8.677}, "sites": [["K", "3a", 0, 0, 0], ["Np", "3b", 0, 0, 0.5], ["Cl", "18f", 0.0586, 0.2366, 0.6719]], "relaxed_in": "r²SCAN+rVV10", "starting_structure": "a calculated one, made by putting other elements into a structure from the Materials Project or the Crystallography Open Database and relaxing it with the learned potential PET-OMat"}, "values": {"is_altermagnet": false, "largest_spin_moment_within_a_sphere_μB": 2.15}, "ground_state": {"method": "r²SCAN+rVV10", "program": "dft", "energy_above_hull_meV_per_atom": 9, "magnetic_order": "antiferromagnetic", "kind_of_order_is_decided_in_this_method": false}, "notes_on_the_results": {"notes": ["In the calculated order, spins are opposed in 1/3 of the Np–Np pairs at 6.20 Å and in 2/3 at 7.97 Å. The real crystal's pattern can be another.", "It isn't an altermagnet, since a translation takes one spin's atoms to the other's, which makes the two spins' bands the same at every k-point. None of the orders that were searched is one.", "The remaining notes are on the crystal's structure and ground state.", "The crystal's strongest bonds, judged by their lengths, formed chains before its relaxation, and now form a three-dimensional network.", "The magnetic order is undecided, since the lowest states are too close to rank with confidence.", "The gap depends on the order: in r²SCAN+rVV10 and on the same k-points, another state, with a net moment of 2.0 μB per formula unit, has a gap that is 0.16 eV narrower.", "In its magnetic order, a distortion strains the crystal by up to 1.0% and shifts atoms by up to 0.04 Å, which is averaged out in the structure that is given."]}}